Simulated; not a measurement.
{"material": "amorphous SiO₂/largely crystalline HfO₂ with an oxide layer of 50% Ca and 50% Ce, at 10.9×10¹⁴ cations/cm²", "family": "thinner and thicker dipole layers between amorphous silica and largely crystalline hafnia", "design": {"dopant": "Ca", "codopant": "Ce", "share": 50, "cations": 12}, "added_cations_1e14_per_cm2": {"Ca": 5.44, "Ce": 5.44}, "method": "Learned potentials made this structure. NEP89 quenched the two films, and PET-MAD relaxed them, and then, with every mass set to 25 u, melted the middle of the stack at 5000 K, held it at 3200 K for 4.5 ps, cooled it to 1400 K in 9 ps and then to 100 K, and relaxed it. r²SCAN at 500 eV (PAW, Γ point, dipole correction) then relaxed it for up to 12 steps, towards 0.12 eV/Å. Atoms tagged 0 stayed where the potentials put them, and those tagged 2 moved as one body. The undoped stacks' and crystalline oxides' values were calculated beforehand in the DFT code, with the same PAW files. A threshold shift is the vacuum step of a blank, which is the same stack with a layer of HfO₂, less this stack's. The blank's layer has as many cations as this one. What HSE06 adds to the blank is taken from a blank with eight. No cell was tested for whether bonds still join the silica to the hafnia.", "check_against_measurements": "At this dose the method failed its check. With La, Al and Y, mean shifts from the blank were 0.37 V off, where predicting no shift gives 0.29, though the three came out in the measured order. From the stack with no layer, which wasn't the check's zero, they were 0.20 V off. The measured values were interpolated or scaled from other doses, and the other elements and quantities are unchecked at this one. No measured shift was compared for Ca. No measured shift was compared for Ce.", "limits": "There is no silicon channel, gate metal or fixed charge, and the layer was put at the interface by hand. The potentials have no explicit long-range electrostatics. PET-MAD's energies favour large dipoles more than r²SCAN's do, so it probably exaggerates differences between layers. The slab's free faces can set its gap. The melt's height is fixed by an assumed volume for each oxide, which the added thickness mostly repeats.", "note": "This is one small glass. Its step scatters from glass to glass by 0.6 to 1.2 V, depending on the layer, so only the mean of many is a prediction. A state's shares are as the DFT code divides it among the atoms, and another division would give other shares.", "zero_of_the_shifts": "The blank only adds HfO₂ to HfO₂, which should shift nothing, yet its vacuum step lies 0.41 ± 0.05 V from that of the stack with no layer, for an unknown cause. So the zero of these shifts is unsure by about that much, and those from the blank were mostly more negative than the measured ones.", "threshold_shift_of_all_cells_V": {"mean": -0.842, "standard_error": 0.06, "cells": 122, "mean_from_the_stack_with_no_layer": -0.416}, "r2SCAN": {"vacuum_step_hafnia_less_silica_eV": -0.849, "slab_gap_eV": 1.023, "highest_filled_state_shares": {"O": 0.95, "Si": 0.0, "Hf": 0.05, "Ca": 0.0, "Ce": 0.0}, "lowest_empty_state_shares": {"O": 0.04, "Si": 0.0, "Hf": 0.0, "Ca": 0.0, "Ce": 0.95}, "threshold_shift_V": -0.181, "largest_force_left_eV_per_angstrom": 0.45, "dopants": {"Ca": {"effective_coordination_number": 5.83, "oxygen_bond_angstrom": 2.432, "share_of_its_oxygens_on_Si": 0.52, "share_of_its_oxygens_on_Hf": 0.56}, "Ce": {"effective_coordination_number": 4.73, "oxygen_bond_angstrom": 2.221, "share_of_its_oxygens_on_Si": 0.21, "share_of_its_oxygens_on_Hf": 0.69}}, "Si_O_Si_bridges": 40, "oxygens_on_one_Si": 16, "O_O_bonds": 0}, "structure_from_the_learned_potentials": {"cell_angstrom": [10.5, 10.5, 31.0], "elements": "O Si O Si O O Si Si O Si O Si O O O O Si O O O O Si Si O O O Si O O O O O Si O O O O Si O O O O Si O O Si Si Si O O O Si O O Si O O O O O O Si Si O O O O O Si Si Si Si O Hf O O Hf O O O Hf Hf O O O Hf O Hf O Hf O O Hf O O O O Hf O O O O O Hf Hf O O Hf Hf O O Hf Hf O Hf O O Hf O O O O O O O O Hf O Hf O Hf O O O O O O Hf O O O Hf Hf Hf O O O Ca Ca O O O O O O Ca O Ce Ce O O O O Ca Ce Ce Ca O O O Ce Ce Ca O", "tags": "001110000111110001010111100110010101011101101011111100110110000000000011112222222112121111212222121111112121222222222121111222211122121211112111111111111111111111111111111111", "positions_angstrom": [[10.264, 2.8, 5.758], [2.263, 7.018, 7.302], [2.203, 6.166, 11.335], [5.202, 2.271, 16.002], [5.42, 0.286, 19.037], [3.798, 2.827, 8.547], [10.419, 5.594, 7.798], [8.931, 3.667, 6.266], [3.517, 6.931, 6.299], [7.976, 5.495, 18.678], [5.258, 1.568, 13.107], [3.716, 3.64, 9.919], [7.615, 4.536, 12.463], [4.372, 7.52, 10.893], [2.628, 7.058, 8.882], [5.298, 7.05, 8.123], [6.586, 6.3, 8.715], [7.616, 9.138, 16.886], [7.691, 7.498, 8.78], [8.863, 6.398, 10.94], [1.378, 5.684, 7.119], [5.495, 8.013, 11.965], [1.683, 0.477, 12.797], [8.943, 2.879, 10.282], [0.194, 7.799, 18.311], [4.754, 1.205, 6.606], [3.985, 2.627, 6.943], [6.334, 9.131, 11.095], [2.766, 1.604, 12.352], [5.816, 10.239, 8.576], [1.142, 0.468, 6.388], [2.667, 5.791, 16.716], [9.658, 3.0, 8.828], [0.97, 10.375, 11.478], [2.437, 2.69, 6.394], [0.711, 4.23, 12.579], [10.167, 6.987, 8.574], [7.465, 5.795, 11.49], [2.294, 3.664, 10.673], [3.766, 1.486, 15.716], [7.506, 3.908, 5.48], [9.786, 8.656, 10.395], [5.923, 10.414, 10.183], [3.308, 9.922, 7.698], [8.733, 1.457, 12.528], [5.055, 7.336, 6.536], [0.136, 10.001, 10.136], [9.088, 7.406, 9.685], [6.572, 5.561, 10.154], [2.427, 9.814, 13.664], [6.975, 1.09, 10.505], [2.124, 4.659, 11.988], [1.452, 8.335, 6.794], [1.031, 9.946, 8.794], [3.324, 6.525, 10.211], [9.442, 0.551, 9.974], [5.306, 8.948, 6.312], [4.105, 5.18, 9.722], [4.856, 8.399, 13.37], [5.923, 6.235, 5.67], [10.247, 4.506, 8.98], [1.723, 9.815, 7.373], [6.281, 4.722, 6.241], [6.855, 5.044, 7.731], [4.933, 3.802, 6.313], [8.547, 2.899, 7.649], [9.44, 5.187, 6.576], [0.447, 2.175, 8.243], [0.943, 2.064, 6.673], [4.836, 10.209, 7.27], [8.494, 1.45, 10.948], [4.316, 1.568, 11.831], [6.898, 4.28, 19.052], [1.333, 9.955, 15.417], [0.54, 6.285, 25.456], [0.535, 8.727, 25.518], [9.29, 2.339, 25.095], [2.286, 6.334, 23.498], [4.036, 6.284, 25.455], [2.287, 1.087, 23.514], [2.286, 7.58, 25.087], [3.734, 0.652, 17.8], [9.289, 8.161, 20.954], [9.286, 9.059, 23.705], [1.751, 0.455, 17.04], [5.789, 2.339, 25.096], [4.588, 9.67, 16.731], [5.824, 4.14, 20.884], [5.439, 6.162, 20.898], [2.08, 9.795, 20.541], [5.784, 6.338, 23.497], [1.582, 3.036, 17.203], [0.539, 4.921, 23.98], [2.287, 3.805, 23.698], [7.538, 8.727, 25.52], [0.538, 3.483, 25.514], [8.605, 2.844, 15.082], [9.287, 7.583, 25.088], [5.719, 8.692, 20.468], [8.126, 10.023, 19.298], [5.258, 2.226, 20.981], [8.658, 5.265, 17.263], [7.612, 4.539, 21.77], [9.233, 10.458, 20.988], [4.037, 10.173, 23.996], [0.593, 10.199, 21.878], [9.29, 6.335, 23.501], [2.223, 7.534, 17.883], [7.538, 10.175, 23.998], [5.789, 3.809, 23.701], [7.538, 1.041, 25.473], [2.288, 2.336, 25.096], [0.537, 10.173, 23.997], [9.291, 3.805, 23.696], [7.541, 4.921, 23.977], [0.541, 1.04, 25.472], [4.035, 8.725, 25.516], [0.639, 1.667, 18.37], [4.038, 1.039, 25.471], [7.255, 6.927, 18.945], [3.877, 4.513, 21.884], [4.062, 4.393, 19.451], [1.632, 5.859, 19.241], [5.788, 9.063, 23.708], [7.541, 3.484, 25.51], [5.788, 1.091, 23.514], [5.786, 7.581, 25.087], [0.789, 1.163, 14.011], [9.549, 3.677, 20.963], [5.056, 2.425, 17.634], [4.037, 4.921, 23.979], [2.286, 9.06, 23.705], [7.42, 10.046, 21.894], [9.288, 1.086, 23.515], [8.62, 1.869, 20.656], [7.536, 6.286, 25.451], [2.882, 9.322, 18.738], [3.406, 6.061, 20.465], [0.357, 5.209, 21.741], [3.26, 4.592, 13.172], [4.037, 3.482, 25.512], [0.187, 6.788, 20.498], [9.394, 9.437, 17.806], [5.652, 0.204, 21.024], [9.164, 5.508, 19.836], [6.57, 6.847, 12.349], [0.382, 4.474, 15.242], [5.545, 3.868, 13.18], [3.625, 6.972, 14.761], [2.5, 1.296, 19.537], [0.25, 10.343, 19.426], [9.458, 0.99, 17.404], [4.461, 0.369, 10.757], [0.799, 2.651, 21.391], [4.703, 2.967, 11.043], [7.398, 1.708, 18.387], [10.151, 3.316, 19.01], [9.462, 3.535, 13.543], [5.927, 8.554, 17.992], [5.321, 6.697, 16.44], [5.063, 3.774, 15.401], [10.002, 9.467, 15.748], [2.193, 8.26, 15.996], [4.85, 10.305, 14.511], [7.126, 7.481, 21.329], [4.672, 5.061, 17.459], [8.488, 0.637, 15.061], [4.037, 6.966, 18.773], [6.422, 1.281, 15.69], [2.026, 7.774, 20.85], [0.351, 4.8, 17.237], [2.778, 2.476, 21.546], [2.261, 3.14, 14.864], [3.756, 10.406, 21.685]]}, "structure_after_r2SCAN": {"cell_angstrom": [10.5, 10.5, 31.0], "elements": "O Si O Si O O Si Si O Si O Si O O O O Si O O O O Si Si O O O Si O O O O O Si O O O O Si O O O O Si O O Si Si Si O O O Si O O Si O O O O O O Si Si O O O O O Si Si Si Si O Hf O O Hf O O O Hf Hf O O O Hf O Hf O Hf O O Hf O O O O Hf O O O O O Hf Hf O O Hf Hf O O Hf Hf O Hf O O Hf O O O O O O O O Hf O Hf O Hf O O O O O O Hf O O O Hf Hf Hf O O O Ca Ca O O O O O O Ca O Ce Ce O O O O Ca Ce Ce Ca O O O Ce Ce Ca O", "tags": "001110000111110001010111100110010101011101101011111100110110000000000011112222222112121111212222121111112121222222222121111222211122121211112111111111111111111111111111111111", "positions_angstrom": [[10.264, 2.8, 5.758], [2.263, 7.018, 7.302], [2.102, 6.129, 11.306], [4.425, 2.104, 16.018], [4.521, -0.037, 18.77], [3.798, 2.827, 8.547], [10.419, 5.594, 7.798], [8.931, 3.667, 6.266], [3.517, 6.931, 6.299], [6.939, 5.188, 18.323], [5.287, 1.358, 13.063], [3.678, 3.6, 9.947], [7.489, 4.553, 12.38], [4.333, 7.484, 10.854], [2.628, 7.058, 8.882], [5.298, 7.05, 8.123], [6.586, 6.3, 8.715], [6.813, 8.85, 16.323], [7.691, 7.498, 8.78], [8.81, 6.399, 10.939], [1.378, 5.684, 7.119], [5.394, 8.036, 11.953], [1.486, 0.577, 12.668], [9.003, 2.769, 10.305], [-0.736, 7.49, 17.723], [4.754, 1.205, 6.606], [3.985, 2.627, 6.943], [6.208, 9.218, 11.138], [2.769, 1.552, 12.446], [5.816, 10.239, 8.576], [1.142, 0.468, 6.388], [1.892, 5.519, 16.27], [9.658, 3.0, 8.828], [0.794, 10.7, 11.273], [2.437, 2.69, 6.394], [0.719, 4.111, 12.704], [10.167, 6.987, 8.574], [7.378, 5.861, 11.484], [2.24, 3.609, 10.682], [3.032, 1.385, 15.493], [7.506, 3.908, 5.48], [9.809, 8.641, 10.413], [5.8, 10.45, 10.163], [3.308, 9.922, 7.698], [8.554, 1.132, 12.331], [5.055, 7.336, 6.536], [0.021, 10.03, 10.024], [9.086, 7.404, 9.69], [6.502, 5.602, 10.153], [1.968, 9.734, 13.46], [6.805, 1.194, 10.37], [2.063, 4.615, 11.992], [1.452, 8.335, 6.794], [1.031, 9.946, 8.794], [3.267, 6.484, 10.214], [9.206, 0.411, 9.701], [5.306, 8.948, 6.312], [4.04, 5.141, 9.736], [4.606, 8.364, 13.293], [5.923, 6.235, 5.67], [10.247, 4.506, 8.98], [1.723, 9.815, 7.373], [6.281, 4.722, 6.241], [6.855, 5.044, 7.731], [4.933, 3.802, 6.313], [8.547, 2.899, 7.649], [9.44, 5.187, 6.576], [0.447, 2.175, 8.243], [0.943, 2.064, 6.673], [4.836, 10.209, 7.27], [8.361, 1.31, 10.758], [4.284, 1.538, 11.837], [5.909, 3.945, 18.709], [0.618, 9.902, 15.075], [-0.515, 5.873, 25.06], [-0.52, 8.314, 25.121], [8.234, 1.927, 24.698], [1.231, 5.922, 23.101], [2.98, 5.872, 25.058], [1.232, 0.674, 23.117], [1.231, 7.168, 24.69], [2.83, 0.408, 17.552], [8.264, 7.754, 20.583], [8.231, 8.647, 23.308], [0.868, 0.318, 16.779], [4.734, 1.926, 24.699], [3.697, 9.471, 16.442], [4.728, 3.776, 20.475], [4.388, 5.792, 20.556], [1.069, 9.396, 20.164], [4.728, 5.926, 23.1], [0.596, 2.894, 17.177], [-0.516, 4.509, 23.583], [1.232, 3.392, 23.302], [6.482, 8.315, 25.123], [-0.518, 3.071, 25.118], [7.774, 2.731, 14.409], [8.232, 7.17, 24.691], [4.67, 8.347, 20.173], [7.206, 9.543, 18.784], [4.063, 1.88, 20.704], [7.559, 5.075, 16.865], [6.557, 4.133, 21.361], [8.228, 9.97, 20.537], [2.982, 9.761, 23.599], [-0.443, 9.832, 21.488], [8.234, 5.922, 23.104], [1.281, 7.263, 17.394], [6.483, 9.762, 23.601], [4.733, 3.397, 23.304], [6.483, 0.629, 25.076], [1.232, 1.924, 24.699], [-0.518, 9.761, 23.6], [8.236, 3.392, 23.3], [6.485, 4.509, 23.58], [-0.515, 0.627, 25.076], [2.98, 8.313, 25.119], [-0.32, 1.447, 18.213], [2.983, 0.627, 25.075], [6.137, 6.561, 18.632], [2.782, 4.141, 21.487], [3.073, 4.125, 19.072], [0.574, 5.534, 18.865], [4.733, 8.651, 23.312], [6.486, 3.072, 25.114], [4.732, 0.678, 23.117], [4.731, 7.169, 24.69], [0.517, 1.257, 13.804], [8.437, 3.28, 20.509], [4.045, 2.176, 17.6], [2.982, 4.508, 23.582], [1.231, 8.647, 23.308], [6.407, 9.645, 21.492], [8.233, 0.673, 23.118], [7.57, 1.425, 20.305], [6.48, 5.874, 25.054], [1.867, 8.991, 18.372], [2.345, 5.74, 20.08], [-0.692, 4.711, 21.361], [3.192, 4.683, 13.169], [2.981, 3.07, 25.115], [-0.828, 6.372, 20.217], [8.572, 9.19, 17.243], [4.617, -0.126, 20.742], [8.169, 5.188, 19.429], [6.552, 6.96, 12.337], [-0.461, 4.177, 15.05], [5.623, 3.704, 13.44], [3.015, 6.917, 14.358], [1.624, 0.912, 19.274], [-0.696, 9.977, 19.039], [8.605, 0.739, 17.076], [4.321, 0.407, 10.672], [-0.21, 2.213, 20.431], [4.649, 2.966, 11.111], [6.621, 1.441, 18.049], [8.736, 2.96, 18.476], [9.201, 3.242, 13.178], [5.185, 8.401, 17.594], [4.488, 6.688, 16.159], [4.471, 3.604, 15.42], [9.255, 9.469, 15.234], [1.355, 8.107, 15.59], [4.197, 10.229, 14.356], [6.028, 7.132, 21.001], [3.856, 4.993, 17.19], [7.558, 0.529, 14.574], [3.0, 6.708, 18.47], [5.725, 1.171, 15.859], [0.965, 7.398, 20.532], [-0.759, 4.538, 17.016], [1.771, 2.074, 21.165], [1.708, 3.341, 14.825], [2.727, 9.987, 21.354]]}, "run_times": ["melt and quench of 2 cells with the learned potential PET-MAD, 64 runs (174 atoms): 2,897 to 6,172 s each on 4 vCPUs (AMD EPYC, Intel Xeon).", "r²SCAN relaxation, 128 runs (174 atoms): 492 to 6,508 s each on 16 vCPUs (AMD EPYC, Intel Xeon).", "HSE06 single point, 3 runs (174 atoms): 1,021 to 1,399 s each on 16 vCPUs (Intel Xeon)."]}